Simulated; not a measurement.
{"formula": "CrVW2O8", "space_group": "Cmmm", "property": "magnetic ordering temperature, exchange couplings and magnons", "method": {"name": "r²SCAN+U (U = 1 eV on Cr, 1 eV on V and 3 eV on W) fit to collinear orders' energies, with a classical Monte Carlo", "program": "The DFT code and UppASD 6.0.2", "known_error": "On oxides and fluorides with a U it was mostly too low, and came within a quarter of the measured ordering temperature for 7 of 9 in our first test but only 1 of 11 in a second, where it gave 0.1 to 2 times the measured one, and it was far too high for a ferromagnetic iodide."}, "notes": ["The couplings are from the energies of collinear orders, with the relaxed crystal held. 24 runs were made, in cells of up to 24 atoms. The k-meshes have 75 to 150 points.", "The Curie–Weiss temperature is much rougher than an ordering temperature, and can have the wrong sign where couplings compete.", "A coupling's neighbours are the number of such pairs that an atom of its first site has, on average.", "With a U the couplings and magnons may still be too strong. Classical spins order too low, which can hide that in the temperature.", "The values leave out spin–orbit coupling.", "The remaining notes are on the crystal's structure and ground state.", "The gap in r²SCAN+U may be too narrow, but a U on Mo or W can also open a gap in a crystal that is really a metal.", "The magnetic orders were compared without spin–orbit coupling, which is strong on W, and can change which is lowest.", "r²SCAN+U can choose the wrong magnetic order, or give one to a crystal that really has none."], "caution": "Some of these results are doubtful; see the notes after them.", "structure": {"cell": {"a": 6.386, "b": 6.486, "c": 6.259}, "sites": [["Cr", "2a", 0, 0, 0], ["V", "2d", 0, 0, 0.5], ["W", "4l", 0, 0.5, 0.2485], ["O", "4i", 0, 0.3052, 0], ["O", "4j", 0, 0.3051, 0.5], ["O", "8o", 0.2013, 0, 0.2466]], "relaxed_in": "r²SCAN+U (U = 1 eV on Cr, 1 eV on V and 3 eV on W)", "starting_structure": "a calculated one, made by putting other elements into a structure from the Materials Project or the Crystallography Open Database and relaxing it with the learned potential PET-OMat"}, "values": {"curie_temperature_K": 134, "mean_field_temperature_K": 179, "curie_weiss_temperature_K": 139, "model_keeps_the_order": true, "magnon_bandwidth_meV": 118, "spin_wave_stiffness_meV_Å2": 101, "exchange_stiffness_pJ_per_m": 2.2, "mean_spins_with_what_they_induce_μB": {"Cr": 3.0, "V": 2.0, "W": 1.0}, "chief_couplings": [{"pair": "W–W", "distance_Å": 3.11, "neighbours": 1, "J_meV": -5.0}, {"pair": "W–W", "distance_Å": 3.15, "neighbours": 1, "J_meV": 3.3}, {"pair": "Cr–V", "distance_Å": 3.13, "neighbours": 2, "J_meV": 4.6}, {"pair": "Cr–W", "distance_Å": 3.55, "neighbours": 4, "J_meV": 3.1}, {"pair": "Cr–W", "distance_Å": 3.6, "neighbours": 4, "J_meV": 9.4}, {"pair": "V–W", "distance_Å": 3.56, "neighbours": 4, "J_meV": 3.8}, {"pair": "V–W", "distance_Å": 3.6, "neighbours": 4, "J_meV": 4.6}]}, "ground_state": {"method": "r²SCAN+U", "program": "dft", "energy_above_hull_meV_per_atom": 0, "magnetic_order": "ferromagnetic"}, "notes_on_the_results": {"notes": ["They are fitted to E = −Σ J e·e over pairs of unit vectors, so a positive J favours parallel spins. There are 7 couplings, out to 3.6 Å, which take in those of longer bonds. The fit misses the energies by 1.1 meV per spin, where those energies span 43 meV per spin. So large a misfit could hide weak couplings that matter, so the results are rough.", "All of one atom's couplings add up to: Cr +59.2, V +42.6, W +40.1 meV.", "In the model this order is stable against every small turn, so no spiral, canting or other order lies lower.", "The magnons are from linear spin-wave theory without anisotropy. Their stiffness is the geometric mean of three principal values that run from 77 to 170 meV Å².", "With the same couplings, quantum spins that all had one S would have mean-field and Curie–Weiss temperatures (S + 1)/S times as large as these classical ones. But the model's moments differ in size, and if the real spins do too, no such factor holds.", "The remaining notes are on the crystal's structure and ground state.", "The gap depends on the magnetic order: on the k-points of the final runs in r²SCAN+U, an order with opposed spins at +9.7 meV per Cr or V or W atom has a gap about 0.3 eV wider than the given order's.", "A U works against bonds between atoms of Mo or W, and favours moments in their place: in our tests with r²SCAN, it removed the pairs of MoO₂'s measured structure, and took the real La₂Mo₂O₇ from 9 to 67 meV per atom above the hull. Here such atoms have moments and lie near enough to bond, so those moments, the structure and any gap may be false, and the crystal may seem more stable than it is."]}, "run_times": {"this_property": ["r²SCAN+U single point, 5 runs (12 atoms, 150 k-points, spin-polarised): 18 to 27 s each on 4 vCPUs (AMD EPYC), summing to 1.8 min.", "r²SCAN+U single point, 19 runs (24 atoms, spin-polarised): from 7 s to 28 s (both of those: 96 k-points) on 16 vCPUs (AMD EPYC), summing to 5.0 min.", "UppASD, classical Heisenberg Monte Carlo temperature scan with the model's ground state and spin waves (4 spins and 20 couplings per cell, supercells of some thousands of spins): 34 s on 16 vCPUs (AMD EPYC).", "Together these used 97 vCPU-minutes."]}}